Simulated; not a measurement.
{"formula": "Co4NiRh2Pt2", "space_group": "C2/m", "property": "magnetocrystalline anisotropy and orbital moments", "method": {"name": "r²SCAN with spin–orbit coupling, in the projected form, by second variation, summed by tetrahedra, without the spins' canting", "program": "dft", "known_error": "On 20 ferromagnetic metals in our tests, given their measured structures and orders, it had the measured easy direction for 16 and the anisotropy constant within a factor of two for 10, but another order can reverse its sign. r²SCAN has no unique form for spins that can tilt. On 60 random magnets with small cells, in the DFT code but with smearing, older PAW data and coarser k-meshes, the spin–orbit part in its multicollinear form, which we trust less, differed from the projected form's by a median of 21%, and had the other sign for 6."}, "notes": ["The anisotropy field is 2K/M, the magnetic hardness is √(K/μ₀M²), and the bound on the energy product is for a coercivity as large as that field.", "With so heavy an element, second variation can be a third off a self-consistent result.", "The anisotropy is for 0 K, and includes the dipolar energy. We haven't tested the orbital moments against measurements.", "An element's sites are numbered as they come in the structure.", "The remaining notes are on the crystal's structure and ground state.", "r²SCAN puts the magnetic metals Cr, Fe and Co too low in energy beside many of their compounds, so one that has been made can seem unstable, most of all where that element is among its competing phases.", "The magnetic orders were compared without spin–orbit coupling, which is strong on Rh, and can change which is lowest.", "r²SCAN can give a metal moments that are too large, or that the real one lacks, and can choose the wrong order."], "structure": {"cell": {"a": 11.194, "b": 3.663, "c": 5.902, "beta": 108.39}, "sites": [["Co", "4i", 0.2234, 0, 0.3452], ["Co", "4i", 0.4416, 0, 0.6619], ["Ni", "2a", 0, 0, 0], ["Rh", "4i", 0.1114, 0, 0.654], ["Pt", "4i", 0.3404, 0, 0.9923]], "relaxed_in": "r²SCAN", "starting_structure": "a calculated one from the Alexandria database"}, "values": {"anisotropy_constant_MJ_per_m3": 0.63, "anisotropy_energy_meV_per_magnetic_atom": 0.09, "easy_axis": "b", "hard_axis": "[0.39 0 1]", "direction_is_clear_of_the_k_point_error": true, "anisotropy_field_T": 1.3, "magnetic_hardness_parameter": 0.75, "bound_on_the_energy_product_kJ_per_m3": 277, "spin_magnetisation_T": 1.18, "orbital_moments_μB": {"spins along b": {"Co1": 0.082, "Co2": 0.075, "Ni": 0.041, "Rh": 0.055, "Pt": 0.102}, "spins along [−0.95 0 1]": {"Co1": 0.082, "Co2": 0.084, "Ni": 0.039, "Rh": 0.049, "Pt": 0.102}}}, "ground_state": {"method": "r²SCAN", "program": "dft", "energy_above_hull_meV_per_atom": 47, "magnetic_order": "ferromagnetic"}, "notes_on_the_results": {"notes": ["Spin–orbit coupling is added to the collinear state by second variation. In r²SCAN the spin moments within atomic spheres are Co1 2.16, Co2 2.20, Ni 0.90, Rh 0.91, Pt 0.39 μB. The magnetic atoms are taken to be those of Co1, Co2 and Ni.", "The easiest direction is b. Spins along [−0.95 0 1] cost 0.090 meV per magnetic atom more, and along [0.39 0 1], the hardest, 0.729. The barrier between the first two is K = 0.63 MJ/m³, to within about 0.13 from the k-points and how they are summed.", "In meV per magnetic atom, the energy along [−0.95 0 1] less that along b is made of +0.049 from spin–orbit coupling in second variation with smearing, +0.037 from removing the smearing and +0.005 from the dipolar fields between the atoms (without a sample's shape). Half the change in each element's spin–orbit energy is Co +0.031, Ni +0.042, Rh +0.014, Pt −0.032. That splits what two elements cause together equally between them, and would add up to the first part if second order were exact. The shares leave out what removing the smearing adds, so they are at best a rough guide to which element causes the anisotropy.", "Orbital moments are means over a site's atoms, projected on orthogonalised (Löwdin) atomic orbitals, in second variation, and positive where parallel to the atom's spin.", "The dipolar part is summed over the spin density of the run without spin–orbit coupling. It leaves out each atom's field on itself, taking an atom to be all the points that lie nearest to it.", "In its projected form, r²SCAN sees the spin density only along the direction that is being tested, so a tilt of the spins away from that direction has no exchange field. Symmetry lets the spins cant when they lie along some of these directions. The projected form leaves out the energy of that canting, which can exceed the whole anisotropy, and reverse its sign.", "The finest k-mesh has 11,340 points. The directions' energies are summed on it by tetrahedra, which have no smearing but converge more slowly with the k-mesh. The density, the spin and orbital moments and the elements' shares have a Gaussian smearing of 0.1 eV. The PAW data and the cutoff, of 627 eV, are the defaults of the DFT code."]}, "run_times": {"this_property": ["r²SCAN single point (9 atoms, 420 k-points, spin-polarised): 1.9 min on 8 vCPUs (Intel Xeon).", "NumPy and SciPy, dipolar sum over the spin density: 4 s on 8 vCPUs (Intel Xeon).", "r²SCAN single point with force-theorem magnetic anisotropy, continued from the converged state, 2 runs (9 atoms, 420 k-points, spin-polarised): 7.4 min (3,360-point k-mesh for the non-self-consistent bands) and 15 min (11,340-point k-mesh for the non-self-consistent bands) on 8 vCPUs (Intel Xeon).", "Together these used 3.3 vCPU-hours."]}}